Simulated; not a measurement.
{"film": "amorphous In–Ga–Zn oxide (In:Ga:Zn = 5:1:3)", "defect": "an oxygen vacancy", "method": "Plane-wave PAW DFT in VASP 6.6.1, with the potentials In_d, Ga_d_GW, Zn, O and H, at 450 eV, in a periodic amorphous cell of about 72 metal atoms, made self-consistent at the one k-point (¼, ¼, ¼). Each run begins with a rough one in PBEsol, which in a charged cell gives a BRMIX warning, as it starts from neutral atoms. Every run is a single point at a structure that r²SCAN relaxed in our DFT code, in a cell that a learned potential had quenched. A defect's structure is a minimum from a search about one site. It needn't be the lowest there, nor its charge the stable one. The cell has one defect for about 100 O, and a uniform background cancels any charge. Its O are matched to the perfect film's by the least movement, which also names any vacant site, and a distance from the defect is from the nearest of that site and its H. The O K edge is the absorption of X-rays by one O's 1s electron, in the dipole approximation, as the mean of three polarisations. The cell is made self-consistent, without spin, with a whole 1s electron or half of one taken from that O and from the cell, in the meta-GGA r²SCAN or LAK. With that density held, the empty levels are found at four special k-points. A line's energy is its level, plus the cost in total energy of the whole hole in the same functional, plus one constant for each method, which puts crystalline ZnO's highest peak at 537.6 eV, the median of seven published spectra, which span 1.1 eV. Lines are Gaussians, 1 eV wide at half height, and there are no vibrations or excitations of a second electron. Everything is for 528 to 548 eV. The edge is where the cross-section first reaches 0.25 Mb, the mean energy is weighted by it, and a peak is a maximum that stands out by 3% of the highest. An initial-state shift is the depth of r²SCAN's 1s level with no hole, less the mean in the perfect cell. For that, the levels of the half of the atoms that lie furthest from the defect are aligned with the perfect cell's. The O is the hydroxyl's, or at a vacancy the one within 4 Å whose level the vacancy changes most, up or down. It's compared with the O at the same site of the perfect film. A film's spectrum would be the mean over all its O. The initial-state shifts aren't corrected for the charged defect's periodic images or background. In, Ga and Zn count as bonded to O within 2.65, 2.35 and 2.5 Å, and to H within 2.45, 2.2 and 2.25, and H to O within 1.3.", "film's_making": "The film is modelled by 6 cubic, periodic and stoichiometric cells of 168 atoms, with no surface and no hydrogen of their own. A learned potential cooled each from a melt, at 10 K/ps from 1,900 to 700 K, at no pressure. 2 more of this film's cells were dropped for beginning to crystallise. r²SCAN relaxed the cells to zero pressure, though a cube keeps a shear stress of about 1 GPa, and aged them: it put a vacancy (neutral, and +2) or a proton at each O, or a hydride beside each metal atom, relaxed, undid that and relaxed again, and kept any form that was over 0.04 eV lower with no O–O or metal–metal bond. A wider search can still find lower ones. A sputtered or ALD film isn't made so, and its structure may differ.", "known_errors": "At three sites in r²SCAN with a whole hole, a 3×3×3 mesh in place of the four k-points changed the cross-section by 1% on average, and moved the edge and peaks by at most 0.1 eV, though a faint peak can come or go. No larger cell was tried, and no second code has repeated a spectrum.", "lab_check": "Six measured peaks of crystalline β-Ga₂O₃, In₂O₃ and Mg(OH)₂ were compared with our nearest ones. On the scale that we had fixed beforehand, from the highest peaks of ZnO and MgO, r²SCAN's with a whole hole were 1.0 eV off on average, or 30% of the peaks' spacing, which misses our bar of 15%. That matched different peaks of MgO, so after seeing the spectra we set the scale here on ZnO alone. On it the miss is 0.5 eV (15%) with a whole hole in either functional, which is no fresh test. Half a hole does as well on the oxides, but gives no separate first peak in the hydroxide. The heights weren't checked, and we found no measured spectrum of a film like these or of a defect.", "series": "O K edges: oxygen vacancies in amorphous In–Ga–Zn oxide (In:Ga:Zn = 5:1:3)", "cell": {"name": "cell 1, site 163", "atoms_with_no_defect": "In40 Ga8 Zn24 O96", "side_Å": 12.89, "film's_density_g/cm³": 6.31}, "charge": "+2", "metals_about_the_vacant_site_in_the_perfect_film": "In2Zn", "atoms_within_4_Å_of_the_defect_or_described_below,_by_their_numbers_in_this_cell,_xyz_in_Å": "the vacant site: 0.00 0.00 0.00; Zn 57: 0.76 1.89 0.94; In 3: -1.29 1.03 -1.67; O 136: -0.43 2.50 -0.49; O 127: -1.05 1.09 2.21; In 20: 1.73 -2.04 -0.11; O 121: 2.47 1.24 -0.11; O 73: 1.51 -1.58 1.83; O 146: 1.66 -1.27 -2.09; O 128: -2.01 -0.92 -2.06; O 124: -0.45 -3.14 -0.39; Zn 66: -1.48 -2.62 1.16; In 18: 0.40 -0.19 3.22; O 152: -3.04 1.22 -0.38; O 130: 0.35 1.32 -3.04; O 100: 1.89 1.29 2.56; O 119: -1.15 -1.60 2.88; O 99: -3.10 -1.44 0.89; Zn 69: -2.32 2.98 0.13; In 19: -2.83 -0.25 2.64; In 14: 3.58 0.31 1.53; O 165: 3.78 -1.18 -0.07", "O": "atom 127", "is": "the most changed O within 4 Å", "neighbours_(and_how_many_O_each_metal_has)": "Ga at 1.84 Å (4 O), In at 2.19 Å (6 O), In at 2.28 Å (6 O), Zn at 2.35 Å (5 O)", "from_the_defect_Å": 2.68, "in_the_perfect_film": "Ga at 1.80 Å (4 O), In at 2.15 Å (6 O), In at 2.19 Å (6 O)", "moved_from_there_Å": 0.18, "initial-state_shift_in_r²SCAN_eV": 0.37, "of_which_the_change_from_the_perfect_film_eV": 0.53, "absorption_in_the_perfect_film": {"cross-section_in_Mb_at_every_0.5_eV_from_528_eV": {"r²SCAN, whole hole": "0.00 0.00 0.00 0.00 0.00 0.01 0.04 0.11 0.21 0.41 0.75 1.12 1.32 1.21 0.94 0.68 0.59 0.64 0.71 0.73 0.70 0.71 0.69 0.64 0.50 0.39 0.35 0.33 0.33 0.33 0.30 0.28 0.29 0.29 0.31 0.32 0.31 0.31 0.33 0.34 0.38", "r²SCAN, half a hole": "0.00 0.00 0.00 0.00 0.01 0.04 0.07 0.13 0.21 0.36 0.59 0.90 1.26 1.38 1.12 0.88 0.80 0.83 0.86 0.85 0.88 0.90 0.96 0.86 0.66 0.54 0.46 0.44 0.44 0.40 0.34 0.32 0.32 0.34 0.37 0.36 0.34 0.35 0.36 0.39 0.41", "LAK, whole hole": "0.00 0.00 0.00 0.00 0.00 0.01 0.05 0.11 0.22 0.41 0.73 1.09 1.31 1.22 0.93 0.65 0.55 0.60 0.69 0.71 0.67 0.67 0.65 0.62 0.50 0.38 0.34 0.32 0.32 0.33 0.30 0.28 0.28 0.28 0.30 0.32 0.30 0.31 0.33 0.35 0.38"}, "peaks_in_eV_(and_Mb)": {"r²SCAN, whole hole": "534.0 (1.32), 537.3 (0.73)", "r²SCAN, half a hole": "534.4 (1.40), 539.0 (0.96)", "LAK, whole hole": "534.1 (1.32), 537.3 (0.71)"}, "edge_eV": {"r²SCAN, whole hole": 532.12, "r²SCAN, half a hole": 532.16, "LAK, whole hole": 532.11}, "mean_energy_eV": {"r²SCAN, whole hole": 538.16, "r²SCAN, half a hole": 538.39, "LAK, whole hole": 538.16}}, "absorption_with_the_defect": {"cross-section_in_Mb_at_every_0.5_eV_from_528_eV": {"r²SCAN, whole hole": "0.00 0.00 0.00 0.00 0.00 0.01 0.03 0.10 0.24 0.45 0.77 1.09 1.37 1.43 1.18 0.85 0.63 0.57 0.58 0.58 0.57 0.60 0.65 0.63 0.55 0.45 0.39 0.34 0.30 0.31 0.33 0.31 0.28 0.29 0.30 0.31 0.29 0.29 0.32 0.33 0.34", "r²SCAN, half a hole": "0.00 0.00 0.00 0.00 0.01 0.03 0.07 0.15 0.24 0.40 0.60 0.89 1.28 1.60 1.49 1.13 0.90 0.81 0.75 0.70 0.71 0.81 0.86 0.83 0.72 0.62 0.51 0.41 0.38 0.40 0.39 0.35 0.34 0.34 0.35 0.34 0.33 0.34 0.35 0.36 0.40", "LAK, whole hole": "0.00 0.00 0.00 0.00 0.00 0.01 0.04 0.12 0.27 0.48 0.76 1.05 1.35 1.41 1.15 0.81 0.60 0.55 0.56 0.56 0.54 0.56 0.62 0.61 0.54 0.44 0.38 0.33 0.30 0.30 0.32 0.31 0.28 0.27 0.28 0.30 0.29 0.29 0.31 0.33 0.35"}, "peaks_in_eV_(and_Mb)": {"r²SCAN, whole hole": "534.3 (1.45), 539.1 (0.66)", "r²SCAN, half a hole": "534.6 (1.62), 539.1 (0.86)", "LAK, whole hole": "534.3 (1.43), 539.1 (0.62)"}, "edge_eV": {"r²SCAN, whole hole": 532.03, "r²SCAN, half a hole": 532.04, "LAK, whole hole": 531.95}, "mean_energy_eV": {"r²SCAN, whole hole": 538.02, "r²SCAN, half a hole": 538.22, "LAK, whole hole": 537.99}}, "change_from_the_perfect_film_eV": {"edge": {"r²SCAN, whole hole": -0.1, "r²SCAN, half a hole": -0.13, "LAK, whole hole": -0.16}, "mean energy": {"r²SCAN, whole hole": -0.15, "r²SCAN, half a hole": -0.17, "LAK, whole hole": -0.17}}, "run_times": ["r²SCAN ground state, with core levels and field gradients, in VASP, 2 runs (167 to 168 atoms): 640 to 720 s each on 16 vCPUs (AMD EPYC, Intel Xeon).", "r²SCAN single point with a core hole, and its absorption at that density, in VASP, 2 runs (167 to 168 atoms): 1,263 to 2,654 s each on 16 vCPUs (AMD EPYC, Intel Xeon).", "r²SCAN single point with half a core hole, and its absorption at that density, in VASP, 2 runs (167 to 168 atoms): 1,949 to 2,103 s each on 16 vCPUs (AMD EPYC, Intel Xeon).", "LAK single point with a core hole, and its absorption at that density, in VASP, 2 runs (167 to 168 atoms): 1,953 to 2,091 s each on 16 vCPUs (AMD EPYC, Intel Xeon).", "LAK ground state, with core levels and field gradients, in VASP, 2 runs (167 to 168 atoms): 557 to 1,190 s each on 16 vCPUs (AMD EPYC, Intel Xeon)."]}